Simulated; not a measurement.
{"formula": "Pt5ZnP", "space_group": "P4/mmm", "property": "surface energy and work function", "of": {"face": "(1 0 1)", "terminations": ["Pt, with Pt at 0.28 Å and ZnP at 0.99 Å beneath it as cut", "Pt, with Pt at 0.71 Å and Pt at 0.99 Å beneath it as cut"]}, "method": {"name": "r²SCAN on a slab", "program": "dft", "known_error": "In our r²SCAN tests, work functions were 0.2 eV too low on average and up to 0.7 (37 faces of 16 crystals), and five elements' mean surface energies within 21% of measurement; compounds' are untested."}, "notes": ["The surface stress is rough: in our test on one face of a metal, it went from 0.8 to 1.9 N/m with the mesh and the thickness.", "The cut breaks 29.1 Pt–Pt (2.75 to 2.90 Å), 12.9 Pt–Zn (2.75 to 2.80 Å) and 6.5 Pt–P (2.43 Å) bonds per nm², for the two new faces together.", "The slab's two sides differ, so its energy and stress are their means, and any pair of numbers is in the order of the terminations.", "The slab is bare and stoichiometric. A learned potential (PET-OMat) chose its cut and starting positions, from which r²SCAN relaxed it, with its middle held. A reconstruction may have been missed, and no other thickness was tried.", "The values leave out spin–orbit coupling."], "values": {"mean_surface_energy_J_per_m2": 1.87, "work_function_eV": [5.03, 4.97], "mean_tensile_surface_stress_averaged_over_directions_N_per_m": 1.7, "outer_atoms_move_out_from_slab_middle_A": [{"Pt": -0.22}, {"Pt": -0.24}]}, "structure": {"cell": {"a": 3.888, "c": 6.944}, "sites": [["Pt", "1a", 0, 0, 0], ["Pt", "4i", 0, 0.5, 0.2908], ["Zn", "1c", 0.5, 0.5, 0], ["P", "1b", 0, 0, 0.5]], "relaxed_in": "r²SCAN", "starting_structure": "a calculated one from the Materials Project", "slab": {"atoms": 28, "thickness_A": 13.6, "surface_cell": {"a": 3.89, "b": 7.96, "gamma": 90.0}}}, "ground_state": {"method": "r²SCAN", "program": "dft", "energy_above_hull_meV_per_atom": 0, "magnetic_order": "none"}, "notes_on_the_results": {"notes": ["Another cut of this face gives 1.83 J/m²."]}, "run_times": {"this_property": ["The learned potential PET-OMat, first guess at the structure, which DFT may not use (7 atoms): 7 s on 4 vCPUs (Intel Xeon).", "The learned potential PET-OMat, screening and relaxations of candidate slabs, 3 runs (at most 112 atoms): from 42 s (1 face) to 3.5 min (13 faces) on 16 vCPUs (AMD EPYC), summing to 5.0 min.", "r²SCAN relaxation in a fixed cell, 5 runs (cell with vacuum): from 19 s (28 atoms, 49 k-points, 5 steps) to 99 s (28 atoms, 60 k-points, 8 steps) on 16 vCPUs (AMD EPYC), summing to 6.0 min.", "r²SCAN single point, 8 runs: from 18 s (14 atoms, 10×10×10 k-mesh) to 93 s (56 atoms, 49 k-points, cell with vacuum) on 16 vCPUs (AMD EPYC), summing to 6.9 min.", "r²SCAN single point, 2 runs (7 atoms): 46 s (1,904 k-points) and 70 s (1,960 k-points) on 4 vCPUs (AMD EPYC).", "Together these used 4.9 vCPU-hours.", "These runs were for 5 cuts of its faces together."]}}